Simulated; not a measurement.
{"formula": "Ag2MgScF7", "space_group": "Imm2", "property": "electronic permittivity and Born charges", "method": {"name": "HSE06 perturbation theory, with the ions held, on the structure from r²SCAN", "program": "dft", "known_error": "In our tests of HSE06 on 19 crystals without moments, the electronic permittivity was typically 2% from the measured one, and at worst 35% too low."}, "notes": ["The indices and the reflectance, at normal incidence, hold well below the gap and above the vibrations, and the polarisability is by Clausius and Mossotti's relation. A single permittivity is a mean over directions, and the single index and the reflectance follow from the mean electronic permittivity. The principal indices are listed lowest first, and the birefringence is their spread.", "Tensors have x along a and y in the plane of a and b, and a Born tensor is that of the atom at its site's listed position, with a row for each direction of the field. An element's sites are numbered in the structure's order.", "The structure's stability wasn't tested in HSE06.", "The remaining notes are on the crystal's structure and ground state.", "r²SCAN puts Cu's and Ag's filled d levels too high, so such a compound's gap is typically 1 to 2 eV too narrow, and can close."], "values": {"electronic_permittivity": 2.34, "refractive_index": 1.53, "principal_refractive_indices": [1.523, 1.529, 1.54], "birefringence": 0.017, "reflectance_below_the_gap": 0.044, "electronic_polarisability_Å3_per_formula_unit": 11.2, "electronic_permittivity_tensor": [[2.37, 0, 0], [0, 2.34, 0], [0, 0, 2.32]], "born_charges_e": [{"site": "Ag1", "mean": 1.35, "tensor": [[1.48, 0, 0.16], [0, 1.45, 0], [0.15, 0, 1.12]]}, {"site": "Ag2", "mean": 1.36, "tensor": [[1.45, 0, 0], [0, 1.23, 0.11], [0, 0.14, 1.4]]}, {"site": "Mg", "mean": 2.16, "tensor": [[2.02, 0, -0.14], [0, 2.23, 0], [0.03, 0, 2.23]]}, {"site": "Sc", "mean": 3.56, "tensor": [[3.72, 0, 0], [0, 3.49, -0.3], [0, -0.36, 3.46]]}, {"site": "F1", "mean": -1.13, "tensor": [[-1.26, 0, 0], [0, -1.09, 0], [0, 0, -1.03]]}, {"site": "F2", "mean": -1.14, "tensor": [[-1.23, 0, 0], [0, -1.19, 0], [0, 0, -1.0]]}, {"site": "F3", "mean": -1.26, "tensor": [[-1.0, 0, 0], [0, -1.21, 0.31], [0, 0.3, -1.56]]}, {"site": "F4", "mean": -1.24, "tensor": [[-1.02, 0, 0], [0, -1.17, 0.22], [0, 0.21, -1.53]]}, {"site": "F5", "mean": -1.19, "tensor": [[-1.39, 0.31, 0.18], [0.29, -1.19, -0.24], [0.13, -0.21, -1.0]]}, {"site": "F6", "mean": -1.2, "tensor": [[-1.31, -0.33, -0.14], [-0.31, -1.24, -0.14], [-0.09, -0.13, -1.06]]}]}, "structure": {"cell": {"a": 7.408, "b": 10.487, "c": 7.779}, "sites": [["Ag", "4c", 0.2431, 0, 0], ["Ag", "4d", 0, 0.2632, 0.2132], ["Mg", "4c", 0.2483, 0, 0.4644], ["Sc", "4d", 0, 0.2482, 0.7166], ["F", "2a", 0, 0, 0.3841], ["F", "2b", 0, 0.5, 0.0402], ["F", "4d", 0, 0.1535, 0.9452], ["F", "4d", 0, 0.349, 0.4921], ["F", "8e", 0.1983, 0.1325, 0.6393], ["F", "8e", 0.1995, 0.3674, 0.7884]], "relaxed_in": "r²SCAN", "starting_structure": "a calculated one from the Materials Cloud three-dimensional crystals database, as copied in the data set Massive Atomic Diversity"}, "ground_state": {"method": "r²SCAN", "program": "dft", "energy_above_hull_meV_per_atom": 8, "magnetic_order": "none"}, "run_times": {"this_property": ["HSE06 single point (22 atoms, 16 k-points): 27 s on 16 vCPUs (AMD EPYC).", "HSE06 DFPT permittivity and Born charges with their ground state (22 atoms, 16 k-points): 7.6 min on 16 vCPUs (AMD EPYC).", "Together these used 2.1 vCPU-hours."]}}